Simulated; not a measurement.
{"formula": "Mn(BF4)F", "space_group": "C2/c", "property": "altermagnetism and spin splitting", "method": {"name": "r²SCAN+U (U = 1.7 eV on Mn)", "program": "dft", "known_error": "Its classing of a given order agreed with a second analysis for all 137 antiferromagnets in our tests, and r²SCAN overstated the largest splitting by 40% in the one metal that we set against photoemission (Yang et al., arXiv:2405.12575)."}, "notes": ["These values belong to the calculated collinear order, which may well not be the real one, and another order would have others.", "A mean splitting is over a k-mesh with points where symmetry allows no splitting, which in our tests made it typically 5% too low, and can hide most of a small one.", "The remaining notes are on the crystal's structure and ground state.", "In our tests on five chlorides and bromides, the gap in r²SCAN with a U was up to 1.5 eV too narrow. We have tested no fluoride, whose gap may be several eV too narrow.", "r²SCAN+U can choose the wrong magnetic order, or give one to a crystal that really has none."], "caution": "Some of these results are doubtful; see the notes after them.", "values": {"is_altermagnet": true, "largest_spin_moment_within_a_sphere_μB": 4.12, "wave_type": "d", "mean_splitting_in_the_top_1_eV_of_filled_states_eV": 0.024, "mean_splitting_in_the_bottom_1_eV_of_empty_states_eV": 0.006, "largest_splitting_in_those_filled_states_eV": 0.07, "is_clearly_below_other_sorts_of_order": false, "best_other_order_less_best_altermagnet_meV_per_magnetic_atom": 0.0}, "structure": {"cell": {"a": 7.731, "b": 7.23, "c": 7.581, "beta": 119.98}, "sites": [["Mn", "4a", 0, 0, 0], ["B", "4e", 0, 0.402, 0.25], ["F", "4e", 0, 0.9201, 0.25], ["F", "8f", 0.0135, 0.2902, 0.4082], ["F", "8f", 0.1699, 0.5134, 0.3256]], "relaxed_in": "r²SCAN+U (U = 1.7 eV on Mn)", "starting_structure": "a calculated one from the Alexandria database"}, "ground_state": {"method": "r²SCAN+U", "program": "dft", "energy_above_hull_meV_per_atom": 15, "magnetic_order": "antiferromagnetic"}, "notes_on_the_results": {"notes": ["In the calculated order, spins are opposed in all of the Mn–Mn pairs at 3.79 Å and in all at 5.27 Å. The real crystal's pattern can be another.", "It is an altermagnet, of d-wave type. No translation or inversion takes one spin's atoms to the other's, but a twofold rotation does. So the two spins' bands are split, with a sign that changes across two surfaces through Γ. Of the orders that were searched, the best that isn't an altermagnet lies within 0.5 meV per Mn of it, which is too close to rank. That compares the best order of each sort on the structure and k-points of the search's rougher runs, and so leaves out what each gains by relaxing. The two oppose about the same shares of the near pairs of spins, so a list of orders by those shares may show them as one. An order that alternates from cell to cell is no altermagnet. For each of the 5 distinct ways to double the cell, the one that is most like this order was also run, with no atom moved from this order's own relaxed structure. The lowest of those, which alternates across the (010) planes, lies within 0.5 meV per Mn of it, which is too close to rank. The energy that is given for the best other order counts the lowest of the doubled cells too.", "The splittings leave out spin–orbit coupling, and are between each band and the same band of the other spin at its k-point. The largest splitting found in the top 1 eV of the filled states is 0.070 eV, between −0.19 and −0.12 eV from the valence top, at the zone-boundary point k = (0.5, 0.5, 0). Bands are paired in order of energy, which understates a splitting where they cross. Here k is in the reciprocal axes of the conventional cell."]}, "run_times": {"this_property": ["r²SCAN+U single point, 6 runs (spin-polarised): from 11 s (14 atoms, 128 k-points) to 22 s (28 atoms, 64 k-points) on 16 vCPUs (AMD EPYC), summing to 89 s."]}}